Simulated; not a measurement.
{"material": "Cd(0001) on HfO₂(210) (polar orthorhombic hafnia structure)", "family": "metal films on oxides and halides", "design": {"metal": "Cd(0001)", "substrate": "o-HfO2(210)"}, "interface": "Cd(0001) on HfO₂(210) (polar orthorhombic hafnia structure)", "metal_structure": "hcp", "model": "A clean film on a clean face, at 0 K. It is strained to a common cell with at least six of its atoms to a layer, and never to a smaller one or a multiple of that, even where the two lattices match, so it usually meets the face at many different sites. The work of adhesion is the work to part them, or twice the metal's surface energy if that is less. The contact angle follows from it by the Young–Dupré equation.", "method": "r²SCAN+rVV10 with PAW at 450 eV, in the DFT code. The learned potential PET-MAD searched for the face's reconstruction and the film's placing, and DFT relaxed the lowest that it found, with the ceramic's lower half held and the film's outer layers rigid. There is no dipole correction. Each material's crystal and surface energy, and an insulator's band edges, were calculated once beforehand, and aren't among this design's timed runs.", "check_against_measurements": {"summary": "The work of adhesion was compared with published wetting, mostly read at second hand (Harding 1970, Ogino 1973, Li 1992, Gladkikh 2015, and others). Nearly all is of liquid drops, whose works were divided by 0.78, the median ratio of the liquids' measured tensions to the calculated surface energies. On 46 pairs, changes were 0.73 J/m² off, against 0.84 for predicting none, but changes of substrate alone were no better than predicting none, and Fe, Co and Ni on silica came out about 1 J/m² too low. So the least change is supported only for a change of metal. A single contact angle, fitted to all pairs, does better, at 0.60. Pairs that reacted in the laboratory were left out, though some are allowed here, such as Ti on MgO. The angle was not scored, and the height and the barrier are unchecked. Three pairs that were found later, on Y₂O₃ and BaTiO₃, were missed by 0.4 to 0.6 J/m², and leave those figures nearly as they are. Only 16 of the listed crystals were compared, so the rest are unchecked, as are films of Sb, Bi and compounds.", "properties": {"work of adhesion": {"bar": "missed, with an error in a change of 0.73 J/m² where at most 0.45 was allowed, and 73% of signs right where 80% were needed", "least_change_taken_as_resolved": "0.8 J/m²"}}, "failed": {"a work of adhesion's change between two substrates": "an error in a change of 0.68 J/m², against a bar of 0.45 and 0.60 for predicting no change"}}, "known_limit": "The work to part is the strained film's, while the metal's surface energy is the unstrained one. The contact angle, the cap on the work of adhesion and any interface energy therefore mix the two, and may be biased where the strain changes the film's area by over 5%, as it does in this cell. The size of that bias wasn't calculated.", "work_of_adhesion_J_per_m2": 0.75, "work_to_part_J_per_m2": 0.75, "work_to_part_before_sides_relax_J_per_m2": 0.95, "work_to_part_by_PET_MAD_J_per_m2": 0.47, "given_back_as_sides_relax_J_per_m2": {"film": 0.08, "ceramic": 0.12}, "contact_angle_degrees": 51, "metal_surface_energy_J_per_m2": 0.46, "ceramic_surface_energy_mean_of_both_faces_J_per_m2": 1.91, "first_layer_above_highest_ceramic_atom_angstrom": 2.3, "first_layer_to_nearest_ceramic_atom": {"Cd–O": {"least_angstrom": 2.3, "mean_angstrom": 3.04, "film_atoms": 8, "film_atoms_near_the_least": 2, "near_means_within_angstrom": 0.35}, "Cd–Hf": {"least_angstrom": 3.32, "mean_angstrom": 3.54, "film_atoms": 8, "film_atoms_near_the_least": 7, "near_means_within_angstrom": 0.35}}, "in_the_top_angstrom_of_a_cell_of_the_bare_face": "4 O and 2 Hf", "area_angstrom2": 57.1, "film_principal_strains": [-0.0189, -0.047], "angle_as_laid_between_film_shortest_in_plane_bond_and_face_shortest_repeat_degrees": 29.3, "k_mesh": [5, 2, 1], "electron_barrier_with_HSE06_edges_eV": 2.28, "ceramic_HSE06_gap_on_its_mesh_eV": 6.14, "barrier_range_over_the_middle_atoms_eV": 1.08, "barrier_definition": "The bulk's HSE06 conduction edge, lined up on the electrostatic potential at the slab's middle atoms, less the slab's r²SCAN+rVV10 Fermi level. The range is the span of those atoms' line-ups. That span is between single sites of a thin, relaxed slab, and isn't the mean's error. In 173 test designs the innermost atoms alone moved the mean by at most about 0.25 eV.", "bulk_HSE06_and_r2SCAN_edges_seconds_on_16_CPUs": 103, "crystals": ["HfO₂ is indexed in Pca21, with a = 5.230 Å, b = 5.018 Å, c = 5.045 Å, as DFT relaxed it. It started from the Materials Project's entry mp-685097, which PET-MAD relaxed first."], "structure_relaxed_by_PET_MAD": {"cell_angstrom": [[0.0, 5.045, 0.0], [-11.317, 0.0, 0.0], [0.0, 0.0, 31.19]], "elements": ["O", "Hf", "Hf", "O", "O", "O", "O", "O", "O", "Hf", "Hf", "O", "O", "Hf", "Hf", "O", "O", "O", "O", "O", "O", "Hf", "Hf", "O", "O", "Hf", "Hf", "O", "O", "O", "O", "O", "O", "Hf", "Hf", "O", "O", "Hf", "Hf", "O", "O", "O", "O", "O", "O", "Hf", "Hf", "O", "Cd", "Cd", "Cd", "Cd", "Cd", "Cd", "Cd", "Cd", "Cd", "Cd", "Cd", "Cd", "Cd", "Cd", "Cd", "Cd", "Cd", "Cd", "Cd", "Cd", "Cd", "Cd", "Cd", "Cd", "Cd", "Cd", "Cd", "Cd", "Cd", "Cd", "Cd", "Cd"], "positions_angstrom": [[-1.118, 0.884, 5.508], [-11.105, 2.067, 6.302], [-5.376, 0.134, 6.146], [-6.917, 1.157, 5.5], [-3.79, 1.349, 6.277], [-3.675, 3.916, 6.505], [-9.489, 0.938, 6.467], [-9.478, 3.449, 6.583], [-6.132, 3.438, 6.861], [-7.842, 2.287, 6.874], [-2.191, 0.112, 7.008], [-0.951, 3.43, 7.223], [-5.636, 0.897, 7.959], [-4.301, 2.605, 7.928], [-9.731, 4.888, 8.193], [-0.27, 0.979, 8.012], [-8.145, 1.214, 8.583], [-8.065, 3.75, 8.79], [-2.804, 1.268, 8.686], [-2.764, 3.77, 8.994], [-10.512, 3.242, 9.258], [-1.077, 2.526, 9.221], [-6.578, 0.004, 9.523], [-5.469, 3.215, 9.529], [-9.986, 0.722, 10.262], [-8.835, 2.469, 10.271], [-2.961, 0.057, 10.542], [-4.86, 0.745, 10.552], [-1.312, 1.295, 10.864], [-1.242, 3.827, 11.099], [-7.321, 1.204, 11.057], [-7.237, 3.715, 11.222], [-3.768, 3.534, 11.809], [-5.61, 2.409, 11.588], [-11.055, 0.052, 11.894], [-9.749, 3.385, 11.882], [-3.129, 0.928, 12.601], [-1.869, 2.618, 12.712], [-7.507, 4.854, 12.869], [-9.263, 0.882, 12.984], [-5.896, 0.976, 13.24], [-5.87, 3.516, 13.331], [-0.405, 1.364, 13.318], [-0.297, 3.838, 13.539], [-8.403, 3.645, 14.27], [-10.033, 2.607, 13.74], [-4.281, 4.664, 13.576], [-2.916, 3.376, 14.286], [-11.76, 5.79, 16.415], [-10.497, 8.317, 17.18], [-14.562, 5.841, 17.105], [-13.266, 8.362, 16.336], [-17.382, 5.845, 16.6], [-16.086, 8.362, 17.246], [-20.248, 5.862, 16.964], [-18.845, 8.35, 16.329], [-12.996, 6.681, 19.656], [-11.605, 9.196, 20.087], [-15.862, 6.658, 19.928], [-14.434, 9.191, 19.872], [-18.696, 6.652, 19.93], [-17.306, 9.183, 20.091], [-10.191, 6.657, 20.021], [-20.078, 9.165, 19.428], [-11.641, 5.799, 22.904], [-10.226, 8.321, 22.904], [-14.47, 5.799, 22.904], [-13.056, 8.321, 22.904], [-17.3, 5.799, 22.904], [-15.885, 8.321, 22.904], [-20.129, 5.799, 22.904], [-18.714, 8.321, 22.904], [-13.056, 6.64, 25.69], [-11.641, 9.162, 25.69], [-15.885, 6.64, 25.69], [-14.47, 9.162, 25.69], [-18.714, 6.64, 25.69], [-17.3, 9.162, 25.69], [-10.226, 6.64, 25.69], [-20.129, 9.162, 25.69]]}, "structure_relaxed_by_DFT": {"cell_angstrom": [[0.0, 5.045, 0.0], [-11.317, 0.0, 0.0], [0.0, 0.0, 31.19]], "elements": ["O", "Hf", "Hf", "O", "O", "O", "O", "O", "O", "Hf", "Hf", "O", "O", "Hf", "Hf", "O", "O", "O", "O", "O", "O", "Hf", "Hf", "O", "O", "Hf", "Hf", "O", "O", "O", "O", "O", "O", "Hf", "Hf", "O", "O", "Hf", "Hf", "O", "O", "O", "O", "O", "O", "Hf", "Hf", "O", "Cd", "Cd", "Cd", "Cd", "Cd", "Cd", "Cd", "Cd", "Cd", "Cd", "Cd", "Cd", "Cd", "Cd", "Cd", "Cd", "Cd", "Cd", "Cd", "Cd", "Cd", "Cd", "Cd", "Cd", "Cd", "Cd", "Cd", "Cd", "Cd", "Cd", "Cd", "Cd"], "positions_angstrom": [[-1.118, 0.884, 5.508], [-11.105, 2.067, 6.302], [-5.376, 0.134, 6.146], [-6.917, 1.157, 5.5], [-3.79, 1.349, 6.277], [-3.675, 3.916, 6.505], [-9.489, 0.938, 6.467], [-9.478, 3.449, 6.583], [-6.132, 3.438, 6.861], [-7.842, 2.287, 6.874], [-2.191, 0.112, 7.008], [-0.951, 3.43, 7.223], [-5.636, 0.897, 7.959], [-4.301, 2.605, 7.928], [-9.731, 4.888, 8.193], [-0.27, 0.979, 8.012], [-8.145, 1.214, 8.583], [-8.065, 3.75, 8.79], [-2.804, 1.268, 8.686], [-2.764, 3.77, 8.994], [-10.512, 3.242, 9.258], [-1.077, 2.526, 9.221], [-6.578, 0.004, 9.523], [-5.469, 3.215, 9.529], [-9.968, 0.704, 10.238], [-8.832, 2.468, 10.282], [-2.955, 0.05, 10.564], [-4.855, 0.735, 10.541], [-1.29, 1.286, 10.845], [-1.227, 3.822, 11.077], [-7.311, 1.217, 11.04], [-7.231, 3.728, 11.22], [-3.744, 3.508, 11.779], [-5.587, 2.422, 11.594], [-11.04, 0.04, 11.892], [-9.77, 3.355, 11.854], [-3.098, 0.898, 12.584], [-1.86, 2.616, 12.704], [-7.476, 4.866, 12.868], [-9.258, 0.873, 12.943], [-5.857, 0.997, 13.2], [-5.836, 3.539, 13.318], [-0.402, 1.347, 13.318], [-0.275, 3.831, 13.515], [-8.38, 3.623, 14.184], [-10.025, 2.583, 13.742], [-4.254, 4.677, 13.626], [-2.887, 3.355, 14.251], [-11.764, 5.787, 16.099], [-10.437, 8.344, 16.953], [-14.581, 5.853, 16.71], [-13.209, 8.351, 16.375], [-17.411, 5.864, 16.349], [-16.073, 8.36, 16.883], [-20.268, 5.837, 16.724], [-18.851, 8.362, 16.299], [-13.059, 6.694, 19.463], [-11.667, 9.217, 19.655], [-15.9, 6.687, 19.576], [-14.474, 9.209, 19.326], [-18.723, 6.702, 19.498], [-17.317, 9.228, 19.649], [-10.242, 6.678, 19.62], [-20.123, 9.207, 19.312], [-11.657, 5.861, 22.41], [-10.242, 8.383, 22.41], [-14.486, 5.861, 22.41], [-13.072, 8.383, 22.41], [-17.315, 5.861, 22.41], [-15.901, 8.383, 22.41], [-20.145, 5.861, 22.41], [-18.73, 8.383, 22.41], [-13.072, 6.702, 25.196], [-11.657, 9.224, 25.196], [-15.901, 6.702, 25.196], [-14.486, 9.224, 25.196], [-18.73, 6.702, 25.196], [-17.315, 9.224, 25.196], [-10.242, 6.702, 25.196], [-20.145, 9.224, 25.196]]}, "run_times": ["search of a film's placings with PET-MAD (80 atoms): 103 s on 16 vCPUs (AMD EPYC).", "r²SCAN+rVV10 relaxation of a slab, 5 runs (32 to 80 atoms): 63 to 317 s each on 16 vCPUs (AMD EPYC, Intel Xeon).", "r²SCAN+rVV10 levels of a slab (80 atoms): 61 s on 16 vCPUs (Intel Xeon)."]}